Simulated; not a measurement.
{"formula": "MgNiP", "space_group": "P4/nmm", "property": "electric field gradients and quadrupole couplings", "method": {"name": "r²SCAN", "program": "our DFT code", "known_error": "In our tests on 74 crystals, 83 quadrupole couplings of various elements lay typically 10% from the measured ones, and within 25% four times in five, though small ones can be far off."}, "notes": ["The gradients are for atoms at rest. Vzz is the tensor's principal value of largest size. A coupling is the size of eQVzz/h, for the isotope's tabulated quadrupole moment Q (Stone, IAEA, INDC(NDS)-0833, 2021).", "The gradient at Ni is less sure than the known error says. In our repeats of gradients over 0.3 × 10²¹ V/m² that passed our other checks, our DFT code's and VASP's sizes differed by over a quarter at 17 of 48 sites of Ni and 12 of 44 of Ir, against 4% of all others."], "caution": "Some of these results are doubtful; see the notes after them.", "structure": {"origin_choice": 2, "cell": {"a": 3.781, "c": 5.868}, "sites": [["Mg", "2c", 0.25, 0.25, 0.3294], ["Ni", "2a", 0.75, 0.25, 0], ["P", "2c", 0.25, 0.25, 0.7742]], "relaxed_in": "r²SCAN", "starting_structure": "a calculated one from the Alexandria database"}, "values": {"sites": {"Mg": {"Vzz_1e21_V_per_m2": -1.17, "asymmetry": 0.0, "Vzz_axis": "along c (towards a neighbouring P)", "isotope": "25Mg", "quadrupole_coupling_size_MHz": 5.64, "highest_NQR_line_MHz": 1.69}, "Ni": {"Vzz_1e21_V_per_m2": 1.91, "asymmetry": 0.0, "isotope": "61Ni", "quadrupole_coupling_size_MHz": 7.48, "highest_NQR_line_MHz": 3.74}, "P": {"Vzz_1e21_V_per_m2": -2.67, "asymmetry": 0.0}}}, "ground_state": {"method": "r²SCAN", "program": "our DFT code", "energy_above_hull_meV_per_atom": 35, "magnetic_order": "none"}, "notes_on_the_results": {"notes": ["At Ni and P, a coarser mesh of k-points may change the gradient by up to a quarter, or by 0.04 × 10²¹ V/m² where it is small.", "The remaining notes are on the crystal's structure and ground state.", "Another structure of this formula, one from OQMD in space group Pnma, lies 13 meV per atom below the crystal."]}, "run_times": {"this_property": ["Our DFT code, r²SCAN single point with electric field gradients (6 atoms, 4,500 k-points): 10 s on 16 vCPUs (AMD EPYC).", "Our DFT code, r²SCAN single point with electric field gradients (6 atoms, 2,268 k-points): 14 s on 4 vCPUs (AMD EPYC).", "Together these used 3.6 vCPU-minutes."]}}